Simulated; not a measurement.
{"conductor": "Mo (bcc)", "boundary": "Σ17 (530)[001] symmetric tilt boundary", "disorientation_deg": 28.1, "guest": "S", "series": ["The resistance that guests add to the Σ17 (530)[001] symmetric tilt boundary of Mo (bcc)", "The resistance that S adds to conductors' grain boundaries"], "method": "Landauer transmission at zero bias between two semi-infinite perfect crystals, from plane-wave PAW DFT in our DFT code, in r²SCAN, PBEsol and LAK (the meta-GGA of Lebeda, Aschebrock and Kümmel), all on one structure. The junction's potential comes from a slab of 93 atoms, with about 15 Å or more of each crystal, k-points that span 38 Å or more, a Gaussian smearing of 0.1 eV and no search for lower electronic states. Each crystal's potential comes from a bulk run of its own. The plane waves fade out smoothly around 450 eV in r²SCAN, 300 eV in PBEsol and 570 eV in LAK. The conductance per area, G, is averaged over the electrons' energies at 300 K, with the atoms at rest, and is summed over 1,072 inequivalent k-points in r²SCAN, which the program refined. With G₁ and G₂ the perfect crystals' ballistic conductances, the specific resistance is 1/G − (1/G₁ + 1/G₂)/2, a formula that takes the arriving electrons' directions to be randomised. 1 fΩ m² is 10⁻¹⁵ Ω m². Those sizes and methods are of the cell with 3.46 guests per nm². The clean boundary has the same cutoffs, in its own repeat.", "structure_found_by": "The clean boundary is flat, ordered and at 0 K. 2,924 trials on interatomic potentials, ranked by the learned potential PET-MAD, proposed its forms. r²SCAN relaxed the best in a periodic bicrystal, whose boundaries are about 13 Å apart, and this is the lowest that ended soundly, or the simplest that ties with it. It was then set between two perfect crystals at r²SCAN's lattice, which were held at the offset of that bicrystal's grains, and r²SCAN relaxed the 20 Å between them again, in a slab with about 7 Å or more of each. At 1.15 guests per nm², a learned potential proposed the guest's sites, r²SCAN relaxed 6 of them, and the lowest sound one was taken. Each denser cell starts from that site in a smaller repeat, with no new search, so it needn't be the lowest form at its coverage, and whether it would form wasn't calculated. Every cell was relaxed as a bicrystal with guests at one of its two boundaries, whose grains could part and slide, and then between perfect crystals as the clean one was. The guests are an ordered array, and not a random one. The dilute guest had no moment over 0.1 μB, so no cell has spin.", "tests": "On 15 ordered grain boundaries in 11 conductors, 25 Å of each crystal in the slab changed the resistance by at most 0.5%. Relaxing a region about 10 Å thicker around each of those boundaries changed its resistance by at most 2%. As a second code, SIESTA with TBtrans repeated 200 of our smaller ordered boundaries in PBEsol, on the same structures and by the same formula. Of those, 95 had a guest, and 183 were drawn at random. It gave no result on 2 more. Our DFT code's whole resistance differed from SIESTA's by a median 1.3%, and by at most 20%. In seven null tests, in which the guest was the host's own atom in a shaken supercell, the resistance came within 1.5% of the clean boundary's, and our margin for a real change is twice that. Without the refined run, what the guests add in the main method moved by a median 0.2% of the clean boundary's resistance, and by at most 3%, in 51 cells of 19 cases. A null test at copper's coherent twin was then 3.6% off, so without that run the margin is 7% at a boundary that reflects under a tenth.", "lab_check": "We found no usable measurement of what a known amount of an impurity adds to a boundary's resistance. On elemental metals' clean boundaries this method missed its lab check, as in earlier studies, since real polycrystals resisted up to several times as much.", "the_dilute_site": {"about": "In r²SCAN, PBEsol and RPBE, on r²SCAN's structures, scaled to each method's lattice, at a fixed length and at 0 K. A negative energy favours the boundary over the guest's lowest site in the bulk. In 20 tests, twice the area moved such an energy by about 0.04 eV on average (3 to 6% of the mean size), and by 0.2 eV at most. The lab check above isn't of these energies.", "sort": "an added atom", "distance_from_the_boundary's_plane_A": 0.53, "segregation_energy_eV": {"r²SCAN": -2.52, "PBEsol": -2.2, "RPBE": -2.22}}, "by_coverage": [{"guests_per_nm2": 1.15, "guests'_spacing_along_their_rows_and_between_those_A": [9.5, 9.2], "doubts": ["Some of these results are doubtful; see the notes after them."], "results": {"r²SCAN": {"specific_resistance_fOhm_m2": 0.848, "conductance_per_fOhm_m2": 0.5938, "perfect_crystal's_ballistic_conductance_per_fOhm_m2": 1.2, "percent_of_channels_reflected": 50.4, "program's_estimate_of_the_k_sum's_error_in_the_conductance_percent": 0.8}, "PBEsol": {"specific_resistance_fOhm_m2": 0.804, "conductance_per_fOhm_m2": 0.6199, "perfect_crystal's_ballistic_conductance_per_fOhm_m2": 1.24, "percent_of_channels_reflected": 49.9, "program's_estimate_of_the_k_sum's_error_in_the_conductance_percent": 0.8}, "LAK": {"specific_resistance_fOhm_m2": 0.902, "conductance_per_fOhm_m2": 0.566, "perfect_crystal's_ballistic_conductance_per_fOhm_m2": 1.16, "percent_of_channels_reflected": 51.0, "program's_estimate_of_the_k_sum's_error_in_the_conductance_percent": 0.8}}, "clean_boundary's_specific_resistance_fOhm_m2": {"r²SCAN": 0.861, "PBEsol": 0.811, "LAK": 0.937}, "added_resistance_fOhm_m2": {"r²SCAN": -0.012, "PBEsol": -0.006, "LAK": -0.035}, "added_as_percent_of_the_clean": {"r²SCAN": -1, "PBEsol": -1, "LAK": -4}, "agreement": "The change is within our margin of 3% in some of the methods.", "in_r²SCAN": {"guest's_neighbours_within_1.25_times_its_shortest_bonds_A": {"Mo": [2.27, 2.27, 2.4, 2.4, 2.55, 2.56, 2.59, 2.59]}, "widening_over_the_clean_boundary_A": 0.13, "grains'_slide_from_the_start_A": 0.24, "largest_change_in_a_distance_under_3.5_A_from_the_start_A": 0.14, "guest's_Bader_charge_e": -1.33}, "notes_on_the_results": {"doubts": ["In r²SCAN and PBEsol and LAK this cell or the clean one lacks the second, refined self-consistent run, so their difference is less sure."]}}, {"guests_per_nm2": 3.46, "guests'_spacing_along_their_rows_and_between_those_A": [3.2, 9.2], "doubts": ["Some of these results are doubtful; see the notes after them."], "results": {"r²SCAN": {"specific_resistance_fOhm_m2": 1.0, "conductance_per_fOhm_m2": 0.5442, "perfect_crystal's_ballistic_conductance_per_fOhm_m2": 1.2, "percent_of_channels_reflected": 54.6, "program's_estimate_of_the_k_sum's_error_in_the_conductance_percent": 0.9}, "PBEsol": {"specific_resistance_fOhm_m2": 0.939, "conductance_per_fOhm_m2": 0.5721, "perfect_crystal's_ballistic_conductance_per_fOhm_m2": 1.24, "percent_of_channels_reflected": 53.7, "program's_estimate_of_the_k_sum's_error_in_the_conductance_percent": 0.9}, "LAK": {"specific_resistance_fOhm_m2": 1.08, "conductance_per_fOhm_m2": 0.5135, "perfect_crystal's_ballistic_conductance_per_fOhm_m2": 1.16, "percent_of_channels_reflected": 55.6, "program's_estimate_of_the_k_sum's_error_in_the_conductance_percent": 0.9}}, "clean_boundary's_specific_resistance_fOhm_m2": {"r²SCAN": 0.861, "PBEsol": 0.811, "LAK": 0.937}, "added_resistance_fOhm_m2": {"r²SCAN": 0.143, "PBEsol": 0.128, "LAK": 0.146}, "added_as_percent_of_the_clean": {"r²SCAN": 17, "PBEsol": 16, "LAK": 16}, "agreement": "All 3 methods with a value have it raise the resistance, by 16% to 17%.", "in_r²SCAN": {"guest's_neighbours_within_1.25_times_its_shortest_bonds_A": {"Mo": [2.34, 2.34, 2.44, 2.45, 2.45, 2.46, 2.68, 2.68]}, "widening_over_the_clean_boundary_A": 0.31, "grains'_slide_from_the_start_A": 0.69, "largest_change_in_a_distance_under_3.5_A_from_the_start_A": 0.74, "guest's_Bader_charge_e": -1.24}, "notes_on_the_results": {"doubts": ["From its start at the searched site the grains slid by 0.7 Å, and neighbours' distances changed by up to 0.7 Å. So the boundary has changed its form, and the added resistance includes that.", "In r²SCAN and PBEsol and LAK this cell or the clean one lacks the second, refined self-consistent run, so their difference is less sure."]}}], "the_boundary": {"about": "In r²SCAN, for the clean boundary in the periodic bicrystal. A bond joins atoms within 3.8 Å. An atom is disturbed if its neighbours lie, as a root mean square, over a tenth of the shortest bond from their places in either grain.", "lattice_constants_A": [3.151, 3.151, 3.151], "energy_J_m2": 2.053, "excess_volume_A3_per_A2": 0.22, "repeat's_area_A2": 28.9, "the_boundary's_plane_is": "a glide plane", "disturbed_atoms_per_nm2": 34.6, "net_bonds_missing_per_nm2": 6.9, "shortest_distances_A": {"bicrystal": {"Mo–Mo": 2.45}, "bulk": {"Mo–Mo": 2.73}}}, "structure_at_3.46_guests_per_nm2": {"guest's_place_among_the_atoms_between_counted_from_0": 16, "repeat_in_the_plane_A": [[3.1508, 0.0, 0.0], [-1.5754, 9.186, 0.0]], "lower_crystal": {"fills_the_heights_below_A": 3.347, "vectors_A": [[3.1508, 0.0, 0.0], [1.5754, 9.186, 0.0], [1.5754, 2.1614, 0.5404]], "atoms_A": [["Mo", 1.98, 3.397, 6.86]]}, "atoms_between_A": [["Mo", -1.169, 8.796, 3.618], ["Mo", 1.98, 1.772, 4.16], ["Mo", 0.405, 3.938, 4.701], ["Mo", 1.975, 6.103, 5.246], ["Mo", 0.404, 8.259, 5.791], ["Mo", 0.404, 1.224, 6.317], ["Mo", 1.975, 3.395, 6.852], ["Mo", 0.403, 5.568, 7.406], ["Mo", -1.168, 7.712, 7.958], ["Mo", 1.985, 0.688, 8.492], ["Mo", 0.41, 2.84, 8.978], ["Mo", 1.942, 5.034, 9.533], ["Mo", 0.409, 7.153, 10.206], ["Mo", 0.427, 0.047, 10.6], ["Mo", 1.978, 2.345, 11.159], ["Mo", 0.245, 4.623, 11.579], ["S", 0.485, 1.591, 12.792], ["Mo", 0.493, 8.911, 12.812], ["Mo", -1.079, 6.698, 12.95], ["Mo", 0.728, 4.588, 13.958], ["Mo", 2.149, 2.341, 14.44], ["Mo", 0.561, 0.091, 15.012], ["Mo", 0.572, 7.184, 15.407], ["Mo", 2.186, 5.064, 16.016], ["Mo", 0.565, 2.874, 16.615], ["Mo", 2.147, 0.716, 17.114], ["Mo", -0.999, 7.736, 17.64], ["Mo", 0.58, 5.597, 18.178], ["Mo", 2.156, 3.433, 18.734], ["Mo", 0.578, 1.259, 19.282], ["Mo", 0.577, 8.289, 19.803], ["Mo", -0.995, 6.13, 20.348], ["Mo", 0.577, 3.966, 20.893], ["Mo", 2.152, 1.804, 21.433], ["Mo", -1.0, 8.826, 21.975], ["Mo", 0.577, 6.668, 22.511], ["Mo", 2.155, 4.508, 23.055]], "upper_crystal": {"fills_the_heights_above_A": 23.326, "vectors_A": [[-3.1508, 0.0, 0.0], [-1.5754, -9.186, 0.0], [-1.5754, -2.1614, 0.5404]], "atoms_A": [["Mo", -0.998, 6.127, 20.355]]}}, "run_times": ["r²SCAN relaxation between two leads, in our DFT code (62 atoms): 21 s on one H200.", "r²SCAN relaxation of a bicrystal and its third vector, in our DFT code, 2 runs (144 to 145 atoms): 219 to 341 s each on 32 vCPUs (AMD EPYC, Intel Xeon).", "r²SCAN relaxation between two leads, in our DFT code, 2 runs (63 to 187 atoms): 14 to 28 s each on one H100.", "r²SCAN transmission in our DFT code, 3 runs (92 to 277 atoms): 106 to 492 s each on one H100.", "PBEsol transmission in our DFT code, 2 runs (93 to 277 atoms): 126 to 387 s each on one H100.", "LAK transmission in our DFT code, 2 runs (93 to 277 atoms): 142 to 490 s each on one H100.", "PBEsol transmission in our DFT code (92 atoms): 821 s on 32 vCPUs (AMD EPYC).", "LAK transmission in our DFT code (92 atoms): 1,602 s on 32 vCPUs (AMD EPYC).", "r²SCAN relaxation of a bicrystal and its third vector, in our DFT code, 2 runs (48 to 49 atoms): 49 to 256 s each on 16 vCPUs (AMD EPYC, Intel Xeon 6975P-C)."]}